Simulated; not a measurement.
{"formula": "Mn5Si", "space_group": "Cmmm", "property": "surface energy and work function", "of": {"face": "(1 1 0)", "terminations": ["half a plane of Mn, with Mn at 0.58 Å, Mn at 1.21 Å and Si at 1.76 Å beneath it as cut", "half a plane of Mn, with Mn at 0.61 Å, Mn at 1.23 Å and Si at 1.85 Å beneath it as cut"]}, "method": {"name": "r²SCAN on a slab", "program": "dft", "known_error": "In our r²SCAN tests on four faces of Fe and Ni, work functions were 0.25 to 1.0 eV too low, and Fe's mean surface energy matched measurement; other magnets' are untested."}, "notes": ["The slab was started in the crystal's magnetic order, and no other was tried at the face.", "The surface stress is rough: in our test on one face of a metal, it went from 0.8 to 1.9 N/m with the mesh and the thickness.", "The moments are sizes, for each element's outermost atoms, however deep those lie. Each is within a sphere whose radius is about 0.4 of its atom's shortest bond, so a change in that bond at the face changes the value by that alone.", "The cut leaves half of one plane on each side, and a face that ends in a whole plane can have very different values.", "The cut breaks 45.6 Mn–Mn (2.58 to 2.71 Å) and 18.3 Mn–Si (2.55 to 2.71 Å) bonds per nm², for the two new faces together.", "The slab's two sides differ, so its energy and stress are their means, and any pair of numbers is in the order of the terminations.", "The slab is bare and stoichiometric. A learned potential (PET-OMat) chose its cut and starting positions, from which r²SCAN relaxed it, with its middle held. A reconstruction may have been missed, and no other thickness was tried.", "The remaining notes are on the crystal's structure and ground state.", "r²SCAN can give a metal moments that are too large, or that the real one lacks, and can choose the wrong order.", "r²SCAN's large moments on Mn made several metals' volumes over 5% too large in our tests."], "caution": "The crystal's structure or ground state is in some doubt; see the notes after the results.", "structure": {"cell": {"a": 3.837, "b": 10.786, "c": 3.827}, "sites": [["Mn", "2a", 0, 0, 0], ["Mn", "4i", 0, 0.3375, 0], ["Mn", "4j", 0, 0.1643, 0.5], ["Si", "2c", 0.5, 0, 0.5]], "relaxed_in": "r²SCAN", "starting_structure": "a guess, made by putting other elements into a known structure and scaling its cell", "slab": {"atoms": 36, "thickness_A": 10.8, "surface_cell": {"a": 3.83, "b": 11.45, "gamma": 90.0}}}, "values": {"mean_surface_energy_J_per_m2": 1.92, "work_function_eV": [3.78, 3.81], "mean_tensile_surface_stress_averaged_over_directions_N_per_m": 0.8, "outer_atoms_move_out_from_slab_middle_A": [{"Mn": -0.05}, {"Mn": 0.01}], "moment_within_spheres_of_topmost_atoms_μB": [{"Mn": 3.94}, {"Mn": 3.97}], "their_moment_within_spheres_in_the_crystal_μB": [{"Mn": 3.09}, {"Mn": 3.09}]}, "ground_state": {"method": "r²SCAN", "program": "dft", "energy_above_hull_meV_per_atom": 44, "magnetic_order": "ferrimagnetic", "kind_of_order_is_decided_in_this_method": false}, "notes_on_the_results": {"notes": ["Another cut of this face gives 1.94 J/m², as the mean of its two sides.", "The remaining notes are on the crystal's structure and ground state.", "The magnetic order is undecided, since most of the net moment is that of Mn spins, alone or in chains or layers, on which the other spins' couplings largely cancel, and no order was obtained that differs only in that these alternate.", "A non-collinear magnetic order, of which none was calculated, is likely to be lower.", "In its magnetic order, a distortion shifts atoms by up to 0.09 Å, which is averaged out in the structure that is given."]}, "run_times": {"this_property": ["The learned potential PET-OMat, first guess at the structure, which DFT may not use (6 atoms): 7 s on 4 vCPUs (AMD EPYC).", "The learned potential PET-OMat, screening and relaxations of candidate slabs, 3 runs (at most 96 atoms): from 53 s (1 face) to 3.4 min (13 faces) on 16 vCPUs (AMD EPYC), summing to 5.2 min.", "r²SCAN relaxation in a fixed cell, 5 runs (spin-polarised, cell with vacuum): from 1.8 min (18 atoms, 70 k-points, 7 steps) to 7.4 min (36 atoms, 40 k-points, 6 steps) on 16 vCPUs (Intel Xeon), summing to 19 min.", "r²SCAN single point, 9 runs (spin-polarised): from 41 s (6 atoms, 2,700 k-points) to 3.2 min (36 atoms, 75 k-points, cell with vacuum) on 16 vCPUs, summing to 15 min.", "Together these used 10 vCPU-hours.", "These runs were for 5 cuts of its faces together."]}}